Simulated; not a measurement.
{"formula": "TlBaScCl6", "space_group": "P-31c", "property": "Bader charges", "method": {"name": "r²SCAN+rVV10, with Bader's analysis of the density", "program": "our DFT code", "known_error": "In our tests on over 100 crystals, our DFT code's and VASP's mean charges of an element differed by 0.01 e in the median, and by about 0.3 e at most, in perchlorates, where our DFT code's match a calculation with all the electrons."}, "notes": ["A Bader charge is not an oxidation state: in a salt it's usually smaller, and in an alloy it also counts how the atoms share the space.", "Our own script averages the atoms' charges, and gives any maximum of the density on a bond between two like atoms of a non-metal or metalloid to those atoms.", "The values leave out spin–orbit coupling.", "The remaining notes are on the crystal's structure and ground state.", "The gap of a halide in r²SCAN+rVV10 is typically 25 to 35% too narrow, by our tests."], "structure": {"cell": {"a": 7.478, "c": 11.736}, "sites": [["Tl", "2b", 0, 0, 0], ["Ba", "2c", "1/3", "2/3", 0.25], ["Sc", "2d", "2/3", "1/3", 0.25], ["Cl", "12i", 0.0572, 0.3961, 0.6282]], "relaxed_in": "r²SCAN+rVV10", "starting_structure": "a calculated one from the Alexandria database"}, "values": {"mean_charges_e": {"Tl": 0.78, "Ba": 1.64, "Sc": 2.02, "Cl": -0.74}, "mean_basin_volumes_Å3": {"Tl": 32.9, "Ba": 28.7, "Sc": 9.6, "Cl": 34.5}}, "ground_state": {"method": "r²SCAN+rVV10", "program": "our DFT code", "energy_above_hull_meV_per_atom": 71, "magnetic_order": "none"}, "notes_on_the_results": {"notes": ["The basins leave out 2% of the cell, where the density is under 0.001 electrons per bohr³."]}, "run_times": {"this_property": ["Our DFT code, r²SCAN+rVV10 single point with Bader charges (18 atoms, 81 k-points): 15 s on 16 vCPUs (Intel Xeon)."]}}